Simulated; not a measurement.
{"formula": "Ni(N2H4)3(NO3)2", "space_group": "P-3c1", "property": "refractive index and optical absorption", "method": {"name": "r²SCAN+rVV10 by independent particles, moved to HSE06's gap, without excitons, local fields, phonons or spin–orbit coupling", "program": "dft", "known_error": "We have no test on magnets, and in our tests on 54 other crystals with direct gaps over 1.2 eV, it missed the refractive index measured below the gap by 3% on average."}, "notes": ["In a magnet one shift for all transitions is crude, and those within an ion's own shell, which colour many such crystals, are missing. Local fields would lower the index and the absorption most for light polarised perpendicular to its chains.", "The onsets share the error of HSE06's gap. In our tests on 44 magnetic insulators of 3d metals, HSE06 missed the measured gap, mostly an edge of absorption, by 0.7 eV on average, and was usually too wide.", "Coordinates of k are in the reciprocal axes of the conventional cell.", "The remaining notes are on the crystal's structure and ground state.", "Without a U, the gap in r²SCAN+rVV10 of a compound with moments on an open d shell can be several times too narrow.", "r²SCAN+rVV10 can choose the wrong magnetic order, or give one to a crystal that really has none."], "structure": {"cell": {"a": 8.02, "c": 7.428}, "sites": [["Ni", "2b", 0, 0, 0], ["O", "12g", 0.1581, 0.5411, 0.1243], ["N", "4d", "1/3", "2/3", 0.1239], ["N", "12g", 0.0461, 0.2367, 0.8378], ["H", "12g", 0.006, 0.3254, 0.8999], ["H", "12g", 0.1346, 0.3238, 0.3111]], "relaxed_in": "r²SCAN+rVV10", "starting_structure": "a measured one from the Crystallography Open Database"}, "values": {"refractive_index_at_long_wavelengths": 1.68, "electronic_permittivity": 2.81, "refractive_index_at_589_nm": 1.7, "refractive_index_at_589_nm_by_polarisation": {"across c": 1.75, "along c": 1.59}, "birefringence_at_long_wavelengths": 0.147, "birefringence_at_589_nm": 0.157, "abbe_number": 43, "onset_of_direct_absorption_at_1_per_μm_eV": 4.43, "onset_above_band_gap_eV": 0.04, "onset_of_direct_absorption_at_10_per_μm_eV": 4.5, "direct_absorption_at_589_nm_per_μm": 0, "efficiency_of_an_ideal_solar_cell_0.5_μm_thick_by_direct_absorption_percent": 0.0}, "ground_state": {"method": "r²SCAN+rVV10", "program": "dft", "energy_above_hull_meV_per_atom": 377, "magnetic_order": "antiferromagnetic"}, "notes_on_the_results": {"notes": ["Every transition is moved up by 1.74 eV, which makes the least direct gap 4.43 eV, as in HSE06. The band gap in HSE06 is 4.39 eV, and without phonons nothing is absorbed between the two.", "The transition across r²SCAN+rVV10's least direct gap, at a point near k = (0.07, 0, 0.28), is weak: its Kane energy 2|p|²/m is 0.12 eV, as a mean over polarisations (0.18 across c and 0.00 along c). That is summed over the 2 transitions within about 0.03 eV of the lowest. The first transition at that point whose mean Kane energy is 1 eV or more lies 2.60 eV higher. But absorption is strong just above that gap, so the transition across the least direct gap doesn't describe the edge.", "The polarisations' onsets lie close together: their spread, from where one reaches 1 per μm to where all do, is 0.02 eV.", "Up to 11 eV, the mean ε₂, smoothed, has peaks of 0.60 at 4.6 eV, 0.39 at 5.2 eV and 4.5 at 7.2 eV."]}, "run_times": {"this_property": ["HSE06 single point with band energies (54 atoms, 18 k-points, bands at 4 k-points, spin-polarised): 99 s on 16 vCPUs (AMD EPYC).", "r²SCAN+rVV10 single point with independent-particle optics, 2 runs (54 atoms, 5×5×5 k-mesh, spin-polarised): 54 s (1 k-point for the optics, 81 empty bands) and 38 min (123 empty bands) on 16 vCPUs (AMD EPYC).", "Together these used 11 vCPU-hours."]}}